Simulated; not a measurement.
{"formula": "C11H18INO6", "space_group": "P2_1", "property": "orbital make-up of the electronic states", "method": {"name": "r²SCAN+rVV10, with Löwdin's projections of the states", "program": "our DFT code", "known_error": "In our tests on 61 crystals, our DFT code and VASP agreed within 0.05 eV on a centre and 1 point on a share nine times in ten, but another choice of orbitals often changes a share by 10 to 60% of itself, and typically moves a centre by 0.1 eV, or by 0.3 for an early metal's d and 0.7 for a metal's p."}, "notes": ["Our DFT code projects the states on free atoms' orbitals, made orthogonal by Löwdin's method, and our own script averages over energy, so counts and shares are approximate.", "A shell's centre is the mean energy of the middle 80% of its filled states, over all its element's atoms, and its marks are the means around their 10% and 90% points. Its count includes its share of the bonds, so a formally empty shell has one too.", "What a shell has below the lowest energy that is counted, as in the 2s bands of N, O and F, is left out, so its count can be short.", "Energies are from the valence-band top, and states are counted down to −12 eV. A shell may have gaps between its marks, so its centre is a mean and needn't be a level. Weight in a distant band can pull a mark far out, and the centre too.", "The shares of the highest filled and the lowest empty state are means over any states that are degenerate with them. Those within 0.3 eV can differ, since a flatter band nearby can outweigh that state.", "The rest of the states lies in shells that aren't named, such as most elements' outer s, or in no orbital, as between the atoms.", "These states are calculated without spin–orbit coupling, which would split I 5p.", "The remaining notes are on the crystal's structure and ground state.", "In a crystal of molecules, the gap in r²SCAN+rVV10 was typically 35 to 45% narrower than by G₀W₀ in our tests."], "caution": "The crystal's structure or ground state is in some doubt; see the notes after the results.", "values": {"filled_shells": {"C 2p": {"electrons_per_atom": 2.6, "centre_eV": -5.08, "lower_mark_eV": -8.7, "upper_mark_eV": -2.2}, "H 1s": {"electrons_per_atom": 0.7, "centre_eV": -5.06, "lower_mark_eV": -9.6, "upper_mark_eV": -2.0}, "O 2p": {"electrons_per_atom": 4.5, "centre_eV": -3.35, "lower_mark_eV": -7.9, "upper_mark_eV": -0.5}, "N 2p": {"electrons_per_atom": 3.8, "centre_eV": -5.15, "lower_mark_eV": -9.6, "upper_mark_eV": -0.3}, "I 5p": {"electrons_per_atom": 5.0, "centre_eV": -0.95, "lower_mark_eV": -3.4, "upper_mark_eV": -0.2}}, "shares_within_0.3_eV_of_the_valence_band_top_percent": {"O 2p": 39, "I 5p": 32, "N 2p": 12, "C 2p": 12, "H 1s": 3, "the rest": 2}, "shares_within_0.3_eV_of_the_conduction_band_bottom_percent": {"I 5p": 36, "C 2p": 33, "H 1s": 5, "O 2p": 1, "the rest": 25}, "shares_of_the_highest_filled_state_percent": {"O 2p": 45, "N 2p": 20, "I 5p": 14, "C 2p": 14, "H 1s": 5, "the rest": 2}, "shares_of_the_lowest_empty_state_percent": {"I 5p": 33, "C 2p": 27, "H 1s": 10, "O 2p": 1, "the rest": 28}}, "structure": {"cell": {"a": 7.244, "b": 9.461, "c": 10.317, "beta": 100.55}, "sites": [["C", "2a", 0.0312, 0.0067, 0.1332], ["C", "2a", 0.0328, 0.5688, 0.2255], ["C", "2a", 0.0629, 0.5, 0.1005], ["C", "2a", 0.0984, 0.5275, 0.6609], ["C", "2a", 0.105, 0.5901, 0.7978], ["C", "2a", 0.1523, 0.3098, 0.5605], ["C", "2a", 0.2215, 0.9628, 0.355], ["C", "2a", 0.2276, 0.0179, 0.2156], ["C", "2a", 0.3619, 0.7023, 0.9469], ["C", "2a", 0.41, 0.9861, 0.441], ["C", "2a", 0.4504, 0.1851, 0.9654], ["H", "2a", 0.0554, 0.9989, 0.7273], ["H", "2a", 0.0127, 0.3964, 0.8805], ["H", "2a", 0.0367, 0.1708, 0.7919], ["H", "2a", 0.0069, 0.2817, 0.5198], ["H", "2a", 0.0575, 0.6998, 0.7873], ["H", "2a", 0.1681, 0.579, 0.2916], ["H", "2a", 0.1892, 0.8494, 0.3466], ["H", "2a", 0.1846, 0.5889, 0.6039], ["H", "2a", 0.2328, 0.2136, 0.5859], ["H", "2a", 0.209, 0.3691, 0.4853], ["H", "2a", 0.268, 0.1304, 0.2216], ["H", "2a", 0.3149, 0.8984, 0.0777], ["H", "2a", 0.3464, 0.249, 1.0035], ["H", "2a", 0.3787, 0.5063, 0.8689], ["H", "2a", 0.4418, 0.0984, 0.4535], ["H", "2a", 0.4035, 0.0758, 0.957], ["H", "2a", 0.4601, 0.2259, 0.8679], ["H", "2a", 0.5183, 0.9323, 0.3997], ["O", "2a", 0.0348, 0.0672, 0.0062], ["O", "2a", 0.0849, 0.0352, 0.4131], ["O", "2a", 0.1603, 0.3974, 0.0948], ["O", "2a", 0.1648, 0.3886, 0.6794], ["O", "2a", 0.2714, 0.8148, 0.9427], ["O", "2a", 0.3635, 0.9374, 0.1674], ["N", "2a", 0.2936, 0.5909, 0.8728], ["I", "2a", 0.4252, 0.9038, 0.6383]], "relaxed_in": "r²SCAN+rVV10", "starting_structure": "a measured one from the Crystallography Open Database"}, "ground_state": {"method": "r²SCAN+rVV10", "program": "our DFT code", "energy_above_hull_meV_per_atom": 214, "magnetic_order": "none"}, "notes_on_the_results": {"notes": ["The remaining notes are on the crystal's structure and ground state.", "Its volume ends 8% smaller and its cell's a ends 6% shorter than in the measured structure from which it began. The calculation leaves out thermal and zero-point expansion."]}, "run_times": {"this_property": ["Our DFT code, r²SCAN+rVV10 single point with density of states (74 atoms, 36 k-points, 288-point k-mesh for the density of states): 11 min on 16 vCPUs (Intel Xeon)."]}}